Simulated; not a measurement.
{"formula": "FeGaF6", "space_group": "R-3", "property": "magnetocrystalline anisotropy and orbital moments", "method": {"name": "r²SCAN with spin–orbit coupling, in the projected form, by second variation", "program": "dft", "known_error": "On insulators with first-row d³ or high-spin d⁵ ions in our tests, it missed the measured anisotropy by up to 0.35 meV per magnetic atom. On eight of those in the DFT code, second variation missed by up to 0.13 meV, which was half of that crystal's measured value, and gave the wrong sign for one with a tiny anisotropy. r²SCAN has no unique form for spins that can tilt. On 60 random magnets with small cells, in the DFT code but with older PAW data and coarser k-meshes, the spin–orbit part in its multicollinear form, which we trust less, differed from the projected form's by a median of 21%, and had the other sign for 6. In the projected form, second variation came within 10% of self-consistent runs for 56 of the 58 of those that had both."}, "notes": ["These values belong to the calculated collinear order, which may well not be the real one, and another order would have others.", "The anisotropy is for 0 K, and includes the dipolar energy. We haven't tested the orbital moments against measurements.", "The remaining notes are on the crystal's structure and ground state.", "In our tests on five chlorides and bromides, the gap in r²SCAN with a U was up to 1.5 eV too narrow. We have tested no fluoride, whose gap may be several eV too narrow.", "r²SCAN+U can choose the wrong magnetic order, or give one to a crystal that really has none."], "caution": "Some of these results are doubtful; see the notes after them.", "values": {"anisotropy_constant_MJ_per_m3": 0.028, "anisotropy_energy_meV_per_magnetic_atom": 0.017, "easy_axis": "[0.03 1 0]", "hard_axis": "[1 0.49 −0.30]", "direction_is_clear_of_the_known_error": false, "orbital_moments_μB": {"spins along [0.03 1 0]": {"Fe": 0.011}, "spins along [1 0.47 0.35]": {"Fe": 0.011}}}, "structure": {"cell": {"a": 5.016, "c": 13.287}, "sites": [["Fe", "3a", 0, 0, 0], ["Ga", "3b", 0, 0, 0.5], ["F", "18f", 0.005, 0.3865, 0.2489]], "relaxed_in": "r²SCAN+U (U = 2.5 eV on Fe)", "starting_structure": "a calculated one from the Alexandria database"}, "ground_state": {"method": "r²SCAN+U", "program": "dft", "energy_above_hull_meV_per_atom": 7, "magnetic_order": "antiferromagnetic"}, "notes_on_the_results": {"notes": ["In the calculated order, spins are opposed in 2/3 of the Fe–Fe pairs at 5.02 Å and in 2/3 at 5.29 Å. The real crystal's pattern can be another.", "Spin–orbit coupling is added to the collinear state by second variation. In r²SCAN the spin moments within atomic spheres are Fe ±4.06, F ±0.09 μB. This calculation leaves out the U, so its moments and gap differ from the ground state's. Without spin–orbit coupling, and on a rough k-mesh, the gap is about 2.8 eV.", "The easiest direction comes out as [0.03 1 0]. Spins along [1 0.47 0.35] cost 0.0166 meV per magnetic atom more, and along [1 0.49 −0.30], the hardest, 0.0580. The barrier between the first two is K = 0.0276 MJ/m³. K is less than semilocal functionals usually miss by in an insulator, so which direction is easier isn't settled. The order has less symmetry than the crystal, and this is for the domain whose spins are reversed by the shortest step along [110] and kept by that along b.", "In meV per magnetic atom, the energy along [1 0.47 0.35] less that along [0.03 1 0] is made of +0.0088 from spin–orbit coupling in second variation and +0.0078 from the dipolar fields between the atoms (without a sample's shape). Half the change in each element's spin–orbit energy is Fe +0.0047, Ga +0.0012, F +0.0028. That splits what two elements cause together equally between them, and would add up to the first part if second order were exact.", "Orbital moments are means over a site's atoms, projected on orthogonalised (Löwdin) atomic orbitals, in second variation, and positive where parallel to the atom's spin.", "The dipolar part is summed over the spin density of the run without spin–orbit coupling. It leaves out each atom's field on itself, taking an atom to be all the points that lie nearest to it. With touching spheres as the atoms, it would be +0.0081 meV per magnetic atom, in place of +0.0078.", "In its projected form, r²SCAN sees the spin density only along the direction that is being tested, so a tilt of the spins away from that direction has no exchange field.", "The finest k-mesh has 480 points, with a smearing of 0.05 eV. The directions are compared by their free energies at that smearing. The PAW data and the cutoff, of 627 eV, are the defaults of the DFT code."]}, "run_times": {"this_property": ["r²SCAN single point (16 atoms, 60 k-points, spin-polarised): 30 s on 4 vCPUs (Intel Xeon).", "NumPy and SciPy, dipolar sum over the spin density: 16 s on 4 vCPUs (Intel Xeon).", "r²SCAN single point with force-theorem magnetic anisotropy, continued from the converged state (16 atoms, 60 k-points, 480-point k-mesh for the non-self-consistent bands, spin-polarised): 5.1 min on 4 vCPUs (Intel Xeon).", "Together these used 23 vCPU-minutes."]}}